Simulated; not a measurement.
{"formula": "SiSeS", "space_group": "P2_1/c", "property": "phonon spectrum", "method": {"name": "harmonic phonons by finite displacements in r²SCAN+rVV10", "program": "The DFT code for the forces and phonopy 4.13 for the interpolation, with our own scripts for the force constants and sums", "known_error": "In our tests of r²SCAN on insulators without moments, the highest optical frequency at Γ, without any longitudinal shift, was typically 1.3% from the measured one (91 crystals) and the entropy at 298 K 1.2% (62), with nine in ten within about 6 and 4%, but one soft polar mode was 30% too low."}, "notes": ["The force constants are from frozen waves at 8 distinct wavevectors, on a superlattice that is at least 12 Å across.", "The LO–TO splitting is from Born charges and ε∞ found by perturbation theory with r²SCAN.", "The optical frequencies at Γ are without the shift of the longitudinal modes.", "The sums over the modes are given whether or not the crystal survives to each temperature, and leave out anharmonicity and thermal expansion.", "An instability between the calculated wavevectors could be missed, as could a weak one to a uniform strain.", "The Debye temperature is that of a Debye spectrum with the same mean frequency, and can lie far from the usual one, which rests on the sound waves.", "The dispersion's lines are in the reciprocal axes of the conventional cell, and run from Γ up to the wave that doubles the primitive cell. A point with * is interpolated, which is least sure for the lowest branches, and can make a real mode imaginary. At ζ = 0 the longitudinal modes have their shift for that direction.", "Wavevectors q are in the reciprocal axes of the conventional cell.", "The remaining notes are on the crystal's structure and ground state.", "The gap in r²SCAN+rVV10 is typically 20 to 30% too narrow, by our tests."], "caution": "Some of these results are doubtful; see the notes after them.", "structure": {"cell": {"a": 6.657, "b": 7.685, "c": 6.173, "beta": 108.12}, "sites": [["Si", "4e", 0.1267, 0.1316, 0.1242], ["Se", "4e", 0.2684, 0.129, 0.5122], ["S", "4e", 0.2099, 0.6148, 0.5143]], "relaxed_in": "r²SCAN+rVV10", "starting_structure": "a calculated one, made by putting other elements into a structure from the Materials Project or the Crystallography Open Database and relaxing it with the learned potential PET-OMat"}, "values": {"has_imaginary_modes": false, "highest_frequency_cm-1": 599, "optical_frequencies_at_gamma_cm-1": [58, 68, 76, 83, 93, 103, 115, 121, 137, 140, 142, 150, 184, 184, 198, 203, 204, 267, 281, 365, 367, 371, 379, 433, 435, 435, 448, 452, 513, 544, 556, 572, 589], "highest_longitudinal_frequency_at_gamma_cm-1": 599, "frequencies_at_zone_boundary_cm-1": {"q = (1/2, 0, 0)": [24, 24, 50, 56, 71, 83, 86, 95, 110, 116, 124, 136, 136, 138, 148, 182, 184, 196, 202, 203, 265, 281, 366, 366, 372, 379, 431, 435, 436, 446, 448, 520, 543, 561, 572, 598], "q = (0, 1/2, 0)": [33, 33, 50, 50, 67, 67, 80, 80, 111, 111, 129, 129, 158, 158, 164, 164, 171, 171, 212, 212, 275, 275, 366, 366, 373, 373, 435, 435, 442, 442, 506, 506, 550, 550, 582, 582], "q = (1/2, 1/2, 0)": [37, 37, 56, 56, 68, 68, 86, 86, 109, 109, 128, 128, 160, 160, 166, 166, 170, 170, 210, 210, 274, 274, 366, 366, 372, 372, 434, 434, 442, 442, 491, 491, 550, 550, 585, 585], "q = (1/2, 1/2, 1/2)": [49, 49, 59, 59, 62, 62, 108, 108, 110, 110, 132, 132, 132, 132, 165, 165, 182, 182, 197, 197, 275, 275, 367, 367, 403, 403, 422, 422, 440, 440, 492, 492, 559, 559, 581, 581], "q = (0, 0, 1/2)": [49, 49, 66, 66, 71, 71, 99, 99, 108, 108, 130, 130, 150, 150, 163, 163, 177, 177, 194, 194, 276, 276, 367, 367, 397, 397, 432, 432, 436, 436, 496, 496, 555, 555, 580, 580], "q = (1/2, 0, 1/2)": [50, 50, 66, 66, 74, 74, 96, 96, 103, 103, 129, 129, 148, 148, 162, 162, 175, 175, 195, 195, 277, 277, 368, 368, 396, 396, 434, 434, 437, 437, 494, 494, 556, 556, 585, 585], "q = (0, 1/2, 1/2)": [56, 56, 60, 60, 68, 68, 110, 110, 114, 114, 130, 130, 132, 132, 164, 164, 181, 181, 195, 195, 275, 275, 367, 367, 404, 404, 415, 415, 439, 439, 496, 496, 558, 558, 578, 578]}, "dispersion_cm-1": {"(ζ, 0, 0)": {"ζ = 0": [0, 0, 0, 58, 68, 76, 83, 93, 103, 115, 121, 137, 140, 142, 150, 184, 184, 198, 203, 204, 267, 281, 365, 367, 371, 379, 433, 435, 435, 448, 452, 524, 544, 556, 572, 599], "ζ = 1/4*": [15, 17, 33, 58, 70, 80, 84, 94, 106, 116, 122, 136, 138, 141, 149, 183, 184, 197, 203, 203, 266, 281, 365, 366, 371, 379, 432, 435, 435, 447, 450, 522, 543, 559, 572, 599], "ζ = 1/2": [24, 24, 50, 56, 71, 83, 86, 95, 110, 116, 124, 136, 136, 138, 148, 182, 184, 196, 202, 203, 265, 281, 366, 366, 372, 379, 431, 435, 436, 446, 448, 520, 543, 561, 572, 598]}, "(0, ζ, 0)": {"ζ = 0": [0, 0, 0, 58, 68, 77, 83, 93, 103, 115, 121, 138, 140, 142, 150, 184, 184, 198, 203, 204, 267, 282, 365, 367, 371, 379, 433, 435, 440, 452, 500, 513, 544, 556, 577, 589], "ζ = 1/4*": [15, 28, 31, 55, 68, 72, 81, 90, 110, 111, 122, 138, 143, 150, 154, 177, 178, 186, 208, 210, 269, 280, 365, 366, 371, 377, 433, 435, 440, 448, 501, 511, 545, 554, 578, 587], "ζ = 1/2": [33, 33, 50, 50, 67, 67, 80, 80, 111, 111, 129, 129, 158, 158, 164, 164, 171, 171, 212, 212, 275, 275, 366, 366, 373, 373, 435, 435, 442, 442, 506, 506, 550, 550, 582, 582]}, "(0, 0, ζ)": {"ζ = 0": [0, 0, 0, 58, 68, 76, 83, 93, 103, 115, 121, 137, 140, 142, 150, 184, 186, 198, 203, 204, 267, 281, 365, 367, 371, 423, 433, 435, 435, 448, 452, 522, 544, 556, 572, 591], "ζ = 1/4*": [23, 34, 57, 64, 69, 76, 85, 102, 103, 109, 122, 134, 141, 147, 156, 179, 182, 185, 195, 205, 270, 279, 367, 367, 379, 416, 425, 435, 435, 443, 472, 515, 548, 558, 575, 586], "ζ = 1/2": [49, 49, 66, 66, 71, 71, 99, 99, 108, 108, 130, 130, 150, 150, 163, 163, 177, 177, 194, 194, 276, 276, 367, 367, 397, 397, 432, 432, 436, 436, 496, 496, 555, 555, 580, 580]}}, "density_of_states": {"bin_width_cm-1": 40, "percent_of_modes": [3, 14, 11, 12, 13, 3, 5, 0, 0, 10, 10, 3, 5, 5, 6]}, "mean_frequency_cm-1": 262, "mean_frequency_by_element_cm-1": {"Si": 381, "Se": 147, "S": 259}, "debye_temperature_of_the_mean_frequency_K": 503, "widest_gap_cm-1": 83, "branch_groups": [{"branches": 20, "range_cm-1": [0, 212], "kinetic_energy_percent": {"Se": 51, "S": 34, "Si": 15}}, {"branches": 2, "range_cm-1": [265, 282], "kinetic_energy_percent": {"S": 47, "Se": 44}}, {"branches": 10, "range_cm-1": [365, 527], "kinetic_energy_percent": {"Si": 62, "S": 29}}, {"branches": 2, "range_cm-1": [543, 563], "kinetic_energy_percent": {"Si": 68, "S": 30}}, {"branches": 2, "range_cm-1": [572, 599], "kinetic_energy_percent": {"Si": 61, "S": 38}}], "zero_point_energy_meV_per_atom": 48.7, "vibrational_free_energy_meV_per_atom": {"50 K": 48, "100 K": 44, "200 K": 28, "298 K": 3, "600 K": -113, "1000 K": -324}, "vibrational_entropy_J_per_K_mol_atoms": {"50 K": 4.0, "100 K": 10.2, "200 K": 20.6, "298 K": 28.4, "600 K": 44.3, "1000 K": 56.7}, "isochoric_heat_capacity_J_per_K_mol_atoms": {"50 K": 6.3, "100 K": 11.8, "200 K": 18.1, "298 K": 21.1, "600 K": 23.8, "1000 K": 24.5}, "isochoric_specific_heat_at_298_K_J_per_g_K": 0.455, "mean_on_site_force_constant_N_per_m": {"Si": 285, "Se": 151, "S": 179}, "rms_displacement_along_one_axis_at_298_K_Å": {"Si": 0.134, "Se": 0.146, "S": 0.149}, "rms_displacement_along_one_axis_at_0_K_Å": {"Si": 0.052, "Se": 0.049, "S": 0.059}, "rms_displacement_by_axis_at_298_K_Å": {"Si": {"a": 0.154, "b": 0.136, "c": 0.112}, "Se": {"a": 0.174, "b": 0.15, "c": 0.116}, "S": {"a": 0.156, "b": 0.148, "c": 0.148}}}, "ground_state": {"method": "r²SCAN+rVV10", "program": "dft", "energy_above_hull_meV_per_atom": 5, "magnetic_order": "none"}, "notes_on_the_results": {"notes": ["The zone's boundary is listed only where a wave doubles the cell. The softest mode there has 57% of its kinetic energy on Se, 23% on S and 20% on Si, and moves the atoms mostly along c.", "The displacements are rough, since they rest on long waves that slide layers, chains or molecules past one another."]}, "run_times": {"this_property": ["r²SCAN+rVV10 single point (12 atoms, 64 k-points): 16 s on 4 vCPUs (AMD EPYC).", "r²SCAN+rVV10 single point, 81 runs: from 9 s (12 atoms, 64 k-points) to 44 s (24 atoms, 32 k-points) on 16 vCPUs (AMD EPYC), summing to 23 min.", "r²SCAN DFPT permittivity and Born charges with their ground state (12 atoms, 36 k-points, further k-points of its own for the field's response): 16 s on 16 vCPUs (AMD EPYC).", "phonopy, phonon spectrum and thermal properties from given force constants (12 atoms): 5 s on 4 vCPUs (Intel Xeon).", "phonopy, phonon density of states from given force constants (12 atoms): 2 s on 4 vCPUs (Intel Xeon).", "phonopy, phonon dispersion from given force constants (12 atoms): 1 s on 4 vCPUs (Intel Xeon).", "Together these used 6.3 vCPU-hours."]}}